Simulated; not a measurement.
{"formula": "CuTi4Se8", "space_group": "F-43m", "property": "magnetocrystalline anisotropy and orbital moments", "method": {"name": "r²SCAN with spin–orbit coupling, by second variation with a local stand-in for r²SCAN's exchange–correlation kernel in the spins' response", "program": "dft", "known_error": "We haven't tested its orbital moments against measurements."}, "notes": ["Orbital moments are means over a site's atoms, within atomic spheres, in second variation, and positive where parallel to the atom's spin.", "The finest k-mesh has 125 points, with 157 empty bands and a smearing of 0.1 eV."], "caution": "The crystal's structure or ground state is in some doubt; see the notes after the results.", "values": {"anisotropy_constant_MJ_per_m3": null, "orbital_moments_μB": {"spins along a": {"Ti": -0.003}}}, "structure": {"cell": {"a": 10.42}, "sites": [["Cu", "4a", 0, 0, 0], ["Ti", "16e", 0.3795, 0.3795, 0.3795], ["Se", "16e", 0.1302, 0.1302, 0.1302], ["Se", "16e", 0.6234, 0.6234, 0.6234]], "relaxed_in": "r²SCAN", "starting_structure": "a calculated one from the Alexandria database"}, "ground_state": {"method": "r²SCAN", "program": "dft", "energy_above_hull_meV_per_atom": 5, "magnetic_order": "ferromagnetic", "kind_of_order_is_decided_in_this_method": false}, "notes_on_the_results": {"notes": ["Spin–orbit coupling is added to the collinear state by second variation. In r²SCAN the spin moments within atomic spheres are Ti 0.17 μB.", "The crystal and its order are cubic, so to second order in the coupling no direction is favoured. The fourth-order constant that is left isn't calculated. In a metal it is usually some hundredths of a MJ/m³, but can be much more where an atom has a large orbital moment.", "The remaining notes are on the crystal's structure and ground state.", "The magnetic order is undecided, since the lowest states are too close to rank with confidence. DFT often gives a metal weak moments that the real one lacks, so this one's may not be real."]}, "run_times": {"this_property": ["r²SCAN single point with force-theorem magnetic anisotropy (13 atoms, 5×5×5 k-mesh, spin-polarised): 2.6 min on 4 vCPUs (AMD EPYC)."]}}